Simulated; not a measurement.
{"series": "On the (110) face of a rutile difluoride, HBr hands one Br to a metal atom, and leaves with one of the surface's halogen atoms", "what_changes": "the compound", "about": "These values are gathered from the members' own records, and the series may have further members that aren't given here. A pair of members is compared in the methods that have both. The methods disagree on it if two put it in opposite orders, each by more than any stated margin, and it's otherwise too close to tell if one is within that margin. Signs are counted likewise. A percentage is null where the mean size is within the margin. Agreement between methods doesn't show that they're right.", "quantities": [{"quantity": "the reaction energy, in eV", "methods_and_checks": ["A model of a step in thermal atomic layer etching. Materials and reagents are varied systematically, so this pair needn't be a known or workable etch. A star marks what is bound to the surface. Each gas is the one written molecule, though some would condense or form dimers, as those of Al and Ga do strongly. Plane-wave PAW DFT on slabs in the DFT code, with no zero-point terms. A learned potential proposed the structures, r²SCAN+rVV10 converged them, and any other method is a single point on those. This sort missed our check against the temperatures at which chlorosilanes begin to exchange Cl for F on fluoride powders, which tests only an order. Over 14 cases, the path's highest point over the free reagent in r²SCAN+rVV10 put 16 of 22 like pairs (73%) in the measured order, where the mark was 75% and chance gives 50%. No other reagent or sort of surface was tested. Si(CH₃)₄, which doesn't react, lay above SiCl₄ on 5 of the 5 fluorides that have both values, where the mark was 5 of 6. No single step's measured barrier was found. RPBE has no dispersion term, so can put a state that dispersion binds, as it does a large adsorbed molecule, far too high. The methods' agreement is therefore also counted without it. A search with twice the effort and another seed led DFT to a highest saddle or a product over 0.1 eV lower in 8 of 28 repeated cases (by up to 1.19 eV), and to another sort of outcome in 3. On bare oxides alone, it found a lower one in 4 of 7. "], "members": [{"member": "MgF₂", "note": "F* + HBr → Br* + HF. Once the gas had left, the ligand moved to another atom. A first search with the ligand held on the reacting atom put it 0.6 eV higher in r²SCAN+rVV10. Its own record lists a doubt.", "r²SCAN+rVV10": 0.39, "HSE06-D3(BJ)": 0.21, "rev-vdW-DF2": 0.48, "RPBE": 0.62, "ωB97M-V": 0.35}, {"member": "ZnF₂", "note": "F* + HBr → Br* + HF. The surface after is in the lowest form that was found with the ligand on that atom, and not the path's own. Its own record lists a doubt.", "r²SCAN+rVV10": -0.42, "rev-vdW-DF2": -0.44, "RPBE": -0.2, "HSE06-D3(BJ)": -0.5, "ωB97M-V": -0.45}], "agreement": {"margin": 0.03, "all methods but RPBE": {"on_each_member's_sign": {"agree": 2, "disagree": 0}, "on_each_pair's_order": {"agree": 1, "disagree": 0}}, "all methods": {"on_each_member's_sign": {"agree": 2, "disagree": 0}, "on_each_pair's_order": {"agree": 1, "disagree": 0}}, "HSE06-D3(BJ) against r²SCAN+rVV10": {"on_each_member's_sign": {"agree": 2, "disagree": 0}, "on_each_pair's_order": {"agree": 1, "disagree": 0}, "mean_difference": -0.13, "mean_absolute_difference_as_percent_of_the_mean_size": 32.1, "mean_absolute_difference_in_changes_between_members_as_percent_of_their_mean_size": 12.3}, "rev-vdW-DF2 against r²SCAN+rVV10": {"on_each_member's_sign": {"agree": 2, "disagree": 0}, "on_each_pair's_order": {"agree": 1, "disagree": 0}, "mean_difference": 0.035, "mean_absolute_difference_as_percent_of_the_mean_size": 13.6, "mean_absolute_difference_in_changes_between_members_as_percent_of_their_mean_size": 13.6}, "ωB97M-V against r²SCAN+rVV10": {"on_each_member's_sign": {"agree": 2, "disagree": 0}, "on_each_pair's_order": {"agree": 1, "disagree": 0}, "mean_difference": -0.035, "mean_absolute_difference_as_percent_of_the_mean_size": 8.6, "mean_absolute_difference_in_changes_between_members_as_percent_of_their_mean_size": 1.2}, "RPBE against r²SCAN+rVV10": {"on_each_member's_sign": {"agree": 2, "disagree": 0}, "on_each_pair's_order": {"agree": 1, "disagree": 0}, "mean_difference": 0.225, "mean_absolute_difference_as_percent_of_the_mean_size": 55.6, "mean_absolute_difference_in_changes_between_members_as_percent_of_their_mean_size": 1.2}}}]}